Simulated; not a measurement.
{"material": "amorphous Si₇₇Zr₁₄B₉ oxide", "family": "silicate glasses and oxynitrides", "design": {"base": "Si", "second": "B", "second_percent": 9, "third": "Zr", "third_percent": 14, "fourth": null, "fourth_percent": 0, "nitrogen": 0}, "nominal_atomic_percent": {"B": 3.05, "O": 66.16, "Si": 26.06, "Zr": 4.74}, "method": "One cell of this glass, which learned potentials quenched from the melt and DFT then relaxed. One cell's values scatter about the glass's. Springs kept the hot anions from pairing. So fast a quench leaves more disorder than a real glass has, and the composition may really crystallise or unmix. VASP then calculated the cells in r²SCAN+rVV10 at one k-point, without spin. A cell counts as relaxed if no force is over 0.15 eV/Å. A learned potential proposes how the ions follow a strain or a field, and directions in which it slides are pinned. That can leave one cell's modulus a fifth too high. The moduli are Voigt's averages, an upper bound. Neighbours are counted within 1.32 times the cation's usual distance to its three nearest anions, and their means are over the cations. The mean bond length averages each kind of bond's median. The formation energy is from the elements' crystals and molecules, whose runs had their own cutoff and k-meshes, with no correction. The electrons' responses are plain r²SCAN's. The spectrum is of independent electrons on a finer mesh, with the empty bands raised by HSE06's shift. Tauc's line is fitted where α is 30,000 to 200,000 per cm, and no gap is given where it ends well below the cells' lowest transitions. The index is at 633 nm, from ε∞ in a finite field, with that spectrum's dispersion.", "check_against_measurements": {"summary": "Against measurements on dense films and bulk glasses of oxides and oxynitrides, this method's mean error, and its root-mean-square error in a change, were: density 1% low and 5% (45 cases); Young's modulus 18% low and 21% (29 cases); index 1% high and 3% (34 cases); dielectric constant κ 3% low and 37% (76 cases); Tauc gap 13% low and 23% (31 cases, and 1 with no value). Over amorphous materials of all sorts, they were 1% high and 2% for 50 bond lengths, and 1% high and 13% for 53 coordination numbers. No formation energy or thermal conductivity was compared.", "properties": {"density": {"bar": "met", "least_change_taken_as_resolved": "12%"}, "Young's modulus": {"bar": "missed, with an error in a change of 21% (23% among films), against a bar of 11% and 64% for predicting no change", "least_change_taken_as_resolved": "26%"}, "refractive index": {"bar": "missed, with an error in a change of 4.1% among films, against a bar of 3.5% and 19% for predicting no change", "least_change_taken_as_resolved": "7%"}, "dielectric constant κ": {"bar": "missed, with an error in a change of 37% (45% among films), against a bar of 15% and 90% for predicting no change", "least_change_taken_as_resolved": "57%"}, "Tauc gap": {"bar": "missed, with an error in a change of 23%, against a bar of 9% and 39% for predicting no change", "least_change_taken_as_resolved": "26%"}, "mean bond length": {"bar": "missed, with an error in a change of 2.7% among films, against a bar of 2% and 22% for predicting no change", "least_change_taken_as_resolved": "4%"}, "mean coordination number": {"bar": "missed, with an error in a change of 13% (15% among films), against a bar of 10% and 69% for predicting no change", "least_change_taken_as_resolved": "17%"}}}, "atoms_in_the_cell": {"B": 4, "O": 66, "Si": 26, "Zr": 4}, "density_g_per_cm3": 2.632, "youngs_modulus_gpa": 67.431, "mean_coordination": 3.971, "mean_bond_length_angstrom": 1.649, "formation_energy_ev_per_atom": -3.0, "static_dielectric_constant": 4.96, "refractive_index": 1.564, "tauc_gap_ev": 5.952, "bulk_modulus_gpa": 44.561, "shear_modulus_gpa": 27.02, "electronic_dielectric_constant": 2.411, "hse06_gap_between_levels_at_gamma_ev": 6.006, "failures": [], "structure_from_the_learned_potential": {"cubic_cell_side_angstrom": 11.167, "positions_angstrom": {"B": [[7.68, 4.112, 8.029], [4.797, 6.743, 0.233], [7.968, 2.222, 9.689], [5.939, 4.597, 0.741]], "O": [[6.127, 9.498, 5.81], [1.492, 2.325, 9.281], [3.502, 1.851, 4.881], [0.693, 5.575, 3.977], [2.529, 8.166, 3.193], [5.163, 9.079, 8.107], [1.895, 10.847, 4.934], [6.897, 10.621, 2.207], [5.725, 5.768, 0.054], [11.138, 5.422, 6.609], [2.773, 4.014, 3.635], [2.4, 6.018, 5.856], [1.286, 6.631, 10.471], [9.401, 0.03, 2.136], [7.658, 1.877, 2.959], [0.375, 10.182, 0.902], [7.212, 8.229, 3.445], [8.788, 0.509, 7.054], [4.591, 4.229, 5.632], [4.651, 7.685, 10.427], [9.404, 3.617, 0.731], [11.134, 2.879, 7.151], [9.42, 8.756, 0.956], [0.014, 0.476, 8.194], [9.252, 5.199, 2.76], [6.516, 4.561, 7.484], [7.026, 1.54, 10.401], [2.146, 0.15, 10.604], [6.094, 6.512, 5.737], [6.847, 8.391, 0.828], [2.138, 1.37, 6.976], [1.244, 9.11, 9.791], [2.728, 2.435, 0.434], [10.518, 7.641, 8.85], [4.097, 10.902, 6.346], [3.114, 4.669, 10.43], [2.79, 9.143, 0.79], [0.184, 1.766, 0.374], [7.597, 3.463, 9.232], [5.061, 3.585, 0.688], [0.423, 3.498, 2.361], [7.073, 4.425, 1.452], [5.263, 10.859, 10.32], [8.897, 4.33, 7.461], [4.104, 6.875, 1.402], [6.564, 1.966, 5.352], [0.503, 7.761, 5.519], [8.021, 8.108, 9.842], [0.507, 4.257, 10.968], [8.812, 6.33, 5.034], [8.666, 6.266, 0.455], [4.53, 2.282, 9.675], [3.57, 8.317, 6.22], [1.974, 7.298, 8.076], [4.339, 6.056, 7.535], [7.367, 4.217, 4.272], [9.806, 3.845, 5.049], [9.161, 1.626, 9.386], [8.098, 10.93, 4.524], [5.234, 3.052, 3.391], [6.127, 0.753, 8.059], [9.346, 10.068, 9.05], [4.852, 9.106, 2.422], [10.792, 9.267, 3.197], [1.911, 5.462, 1.589], [8.418, 8.318, 7.219]], "Si": [[8.314, 7.818, 0.303], [5.677, 1.1, 9.571], [9.163, 8.515, 8.613], [4.004, 3.314, 4.411], [0.941, 7.632, 9.26], [8.045, 0.295, 3.013], [1.6, 1.643, 10.745], [4.703, 9.423, 6.599], [1.47, 4.624, 2.913], [9.589, 0.385, 8.424], [2.885, 0.658, 5.753], [10.975, 3.26, 0.873], [6.456, 9.087, 2.339], [8.6, 4.889, 1.334], [3.528, 8.303, 1.953], [1.755, 5.253, 11.149], [3.883, 3.256, 10.816], [0.9, 1.789, 7.881], [10.261, 9.872, 1.809], [5.412, 5.285, 6.554], [10.234, 4.084, 6.596], [8.824, 4.908, 4.292], [0.834, 6.18, 5.476], [3.098, 6.928, 6.984], [6.727, 2.768, 3.954], [1.641, 9.895, 11.127]], "Zr": [[7.521, 7.784, 5.404], [1.216, 9.103, 4.298], [7.029, 0.302, 6.225], [5.874, 9.067, 9.883]]}}, "structure_relaxed_by_dft": {"cubic_cell_side_angstrom": 11.145, "positions_angstrom": {"B": [[7.674, 4.097, 8.019], [4.792, 6.719, 0.184], [7.918, 2.25, 9.71], [5.927, 4.605, 0.727]], "O": [[6.139, 9.45, 5.774], [1.51, 2.3, 9.275], [3.427, 1.914, 4.898], [0.659, 5.57, 3.977], [2.534, 8.063, 3.212], [5.139, 9.094, 8.069], [1.933, 10.809, 4.881], [6.873, 10.596, 2.189], [5.737, 5.758, 11.141], [11.126, 5.374, 6.618], [2.767, 4.057, 3.599], [2.392, 6.003, 5.835], [1.238, 6.63, 10.422], [9.388, 0.017, 2.151], [7.634, 1.876, 2.955], [0.375, 10.156, 0.89], [7.266, 8.204, 3.395], [8.772, 0.559, 7.036], [4.592, 4.252, 5.604], [4.618, 7.672, 10.366], [9.361, 3.596, 0.727], [0.028, 2.819, 7.104], [9.392, 8.743, 0.941], [11.136, 0.456, 8.238], [9.236, 5.18, 2.768], [6.558, 4.588, 7.411], [6.991, 1.554, 10.437], [2.198, 0.157, 10.647], [6.087, 6.537, 5.689], [6.821, 8.361, 0.802], [2.157, 1.231, 7.018], [1.295, 9.12, 9.765], [2.703, 2.469, 0.465], [10.509, 7.705, 8.8], [4.168, 10.904, 6.243], [3.09, 4.68, 10.4], [2.783, 9.093, 0.829], [0.175, 1.747, 0.375], [7.513, 3.479, 9.236], [5.035, 3.603, 0.691], [0.411, 3.503, 2.343], [7.042, 4.446, 1.475], [5.238, 10.821, 10.337], [8.923, 4.225, 7.494], [4.113, 6.824, 1.37], [6.521, 1.961, 5.354], [0.484, 7.742, 5.547], [8.012, 8.071, 9.806], [0.487, 4.242, 10.926], [8.824, 6.293, 5.065], [8.662, 6.246, 0.454], [4.501, 2.267, 9.675], [3.558, 8.313, 6.171], [1.985, 7.309, 8.043], [4.354, 6.069, 7.51], [7.351, 4.205, 4.28], [9.791, 3.797, 5.047], [9.117, 1.668, 9.39], [8.047, 10.907, 4.517], [5.209, 3.04, 3.38], [6.138, 0.729, 8.092], [9.234, 10.094, 9.061], [4.852, 9.034, 2.455], [10.785, 9.21, 3.185], [1.857, 5.497, 1.568], [8.403, 8.358, 7.185]], "Si": [[8.296, 7.792, 0.291], [5.656, 1.088, 9.597], [9.13, 8.541, 8.592], [3.98, 3.345, 4.392], [0.951, 7.657, 9.22], [8.018, 0.292, 3.001], [1.606, 1.635, 10.752], [4.707, 9.403, 6.546], [1.444, 4.645, 2.894], [9.536, 0.424, 8.432], [2.897, 0.651, 5.723], [10.936, 3.246, 0.859], [6.452, 9.054, 2.316], [8.577, 4.875, 1.342], [3.532, 8.23, 1.967], [1.72, 5.262, 11.106], [3.858, 3.267, 10.8], [0.921, 1.732, 7.886], [10.247, 9.839, 1.805], [5.425, 5.305, 6.516], [10.239, 4.021, 6.594], [8.818, 4.88, 4.302], [0.817, 6.157, 5.482], [3.1, 6.921, 6.952], [6.7, 2.762, 3.953], [1.667, 9.873, 11.128]], "Zr": [[7.545, 7.783, 5.363], [1.234, 9.047, 4.298], [7.004, 0.3, 6.225], [5.858, 9.048, 9.846]]}}, "run_times": ["melt and quench on the learned potential PET-MAD-S 1.6 (with VASP's single points, to correct its pressure), 6 runs (98 to 103 atoms): 3,771 to 7,371 s each on 4 vCPUs (AMD EPYC, Intel Xeon).", "r²SCAN+rVV10 relaxation in VASP, 6 runs (98 to 103 atoms): 345 to 954 s each on 16 vCPUs (AMD EPYC).", "r²SCAN response to a field in VASP, 4 runs (98 to 103 atoms): 868 to 2,184 s each on 16 vCPUs (AMD EPYC, Intel Xeon).", "r²SCAN+rVV10 force constants in VASP, 4 runs (98 to 103 atoms): 381 to 605 s each on 16 vCPUs (AMD EPYC, Intel Xeon).", "r²SCAN+rVV10 elastic constants in VASP, 6 runs (98 to 103 atoms): 835 to 1,547 s each on 16 vCPUs (AMD EPYC).", "HSE06 levels in VASP, 4 runs (98 to 103 atoms): 143 to 206 s each on 16 vCPUs (AMD EPYC, Intel Xeon).", "r²SCAN optical spectrum in VASP, 4 runs (98 to 103 atoms): 569 to 957 s each on 16 vCPUs (AMD EPYC).", "r²SCAN response to a field in VASP (again, by damped steps, as the Born charges had missed their sum rule) (98 atoms): 1,142 s on 16 vCPUs (Intel Xeon)."]}